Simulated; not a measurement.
{"formula": "Sr2TiO(PO4)2", "space_group": "Cc", "property": "point defect", "of": {"defect": "Al on Ti's site"}, "method": {"name": "r²SCAN supercell at one k-point, searched from several starting structures in PBEsol, relaxed in VASP, given its energies by single points in our DFT code, corrected for its size, and set against HSE06's band edges", "program": "VASP 6.6.1 for the supercells' structures, with our DFT code for their energies, our DFT code for the band edges and the permittivity, and pydefect 0.10.1 for the correction", "known_error": "Twenty-four acceptors' levels were 0.26 eV from measured ones on average, and mostly too deep, and localised holes were up to 0.8 eV too deep; formation energies were 0.5 eV off for Schottky and Frenkel pairs, nearly all in halides, and a like calculation of neutral oxygen vacancies was 0.8 eV off. All those tests but the oxygen vacancies' had VASP's energies for the supercells, and not our DFT code's. The cells weren't relaxed again in our DFT code, which would usually change the energies only slightly. A capture's relaxation and emission peak are more sensitive to that."}, "notes": ["Charges from +3 to −1 were calculated, in a supercell of 84 atoms whose images lie 9.8 Å apart. There, at one mean-value k-point, away from Γ, VASP relaxed 15 defect structures with PBEsol, and then, with r²SCAN, the best at each charge that the defect held. A relaxation stops, often at its first step in the second functional, once it is predicted to gain under 4 meV more in the first or 8 meV in the second, and that gain is counted. One that runs out of steps may have up to 50 meV left. The size correction (after Kumagai and Oba) uses a static permittivity of 12 to 22 by axis.", "Only the nearest neighbours are listed, so longer bonds may be left out. In such a compound of Ti, HSE06's gap may be too wide as well as too narrow, and the levels' depths err with it. The edges' error also passes into the formation energies of charged states, and of those with a shallow or localised carrier.", "The remaining notes are on the crystal's structure and ground state.", "In a wide-gap oxide of Ti, V, Nb, Ta, Mo or W, the gap in r²SCAN is typically 0 to 15% below the measured edge of absorption, by our tests."], "caution": "Some of these results are doubtful; see the notes after them.", "structure": {"cell": {"a": 7.376, "b": 15.866, "c": 6.767, "beta": 120.54}, "sites": [["Sr", "4a", -0.0018, 0.0444, -0.0021], ["Sr", "4a", 0, 0.3758, 0.5], ["Ti", "4a", 0.2342, 0.2474, 0.2357], ["P", "4a", -0.0007, 0.1626, 0.5003], ["P", "4a", -0.0006, 0.4236, 0.0001], ["O", "4a", 0.0017, 0.2075, 0.0037], ["O", "4a", 0.11, 0.1068, 0.7135], ["O", "4a", 0.1219, 0.3643, 0.214], ["O", "4a", 0.1563, 0.2224, 0.4769], ["O", "4a", 0.1628, 0.4769, 0.9858], ["O", "4a", 0.3371, 0.0233, 0.5168], ["O", "4a", 0.3433, 0.2771, 0.0221], ["O", "4a", 0.3774, 0.1349, 0.2853], ["O", "4a", 0.3889, 0.3935, 0.7876]], "relaxed_in": "r²SCAN", "starting_structure": "a calculated one from the Materials Project"}, "values": {"host_band_gap_eV": 4.54, "stable_charges": [0, -1], "further_charges_may_be_stable": true, "transition_levels": [{"charges": "0/-1", "above_valence_band_eV": 1.63, "below_conduction_band_eV": 2.9, "kind": "hole localised at the defect"}], "formation_energy_with_fermi_level_at_valence_band_top_eV": {"+1": null, "0": 1.07, "-1": 2.71}, "formation_energy_with_fermi_level_in_mid_gap_eV": 0.44, "growth_for_these_energies": {"favours_the_defect": "most", "chemical_potentials_from_elements_at_0_K_eV": {"Al": -6.62, "Ti": -7.89}, "in_equilibrium_with": ["O₂ gas at 1000 K and 1 bar", "solid Sr₃(PO₄)₂ from the Materials Project", "solid Al₂O₃ from the Materials Project", "solid AlPO₄ from the Materials Project"]}, "unpaired_electrons": {"0": 1, "-1": 0}, "capture_of_a_carrier": {"charge_before": 0, "captures": "electron", "zero_phonon_line_eV": 2.9, "relaxation_energy_eV": 1.7, "mean_phonon_energy_meV": 64, "huang_rhys_factor": 26.5, "classical_barrier_to_nonradiative_capture_eV": 0.21, "emission_peak_if_radiative_eV": 1.21, "emission_width_at_300_K_eV": 0.84}}, "ground_state": {"method": "r²SCAN", "program": "our DFT code", "energy_above_hull_meV_per_atom": 0, "magnetic_order": "none"}, "notes_on_the_results": {"notes": ["Aligned by the mean electrostatic potential, HSE06's valence-band top lies 0.79 eV below r²SCAN's, and its conduction-band bottom 0.48 eV above r²SCAN's, whose gap is 3.26 eV with the supercell's settings. Unless it is said below, a deep level stays put while those edges move, so its depth changes by that edge's shift.", "The formation energies and levels are from single points in our DFT code with r²SCAN, at the same k-point, on the structures that VASP relaxed: the perfect cell's and the defect's at charges of +1 and −1, and also as the trapped hole distorts it. The elements' energies are our DFT code's too, as the chemical potentials are. The structures, the spins, the orbitals that decide which states count and the relaxation that follows a capture are VASP's. So are r²SCAN's own gap and band edges above, and the energy by which the perfect crystal traps a carrier, which therefore compares only roughly with the energies here. Any other structure's energy is VASP's, plus the two codes' difference at the nearest of those charges.", "At the level (0/−1) the hole is localised on a single O (one with 1 Al, 1 Sr and 1 Ti neighbours). Its energy is taken from the orbital that it empties, in the distorted cell with that orbital filled, since r²SCAN would spread it out, and moves with the valence-band top from r²SCAN to HSE06. It isn't known whether the defect can turn positive, since no starting structure put a second hole into the first one's distortion.", "At a charge of −1, it has 6 O at 1.85 to 1.99 Å, where Ti had 6 O at 1.75 to 2.03 Å. At a charge of 0 the defect has the localised hole. 82% of its orbital is on one O. The O's bond to Ti, of 1.77 Å, lengthens by 0.36 Å, its bond to Al, of 1.86 Å, shortens by 0.02 Å, and its bond to Sr, of 2.62 Å, shortens by 0.04 Å.", "At a charge of +1 it or the atoms near it can rearrange, but the best such structure that was found didn't come out stable: it has 5 O at 1.74 to 1.97 Å, where Ti had 6 O at 1.75 to 2.03 Å (of which 1 O is now 2.42 Å away), and lies 0.4 Å off the site, and one O atom has moved 1.7 Å off its site, and two O have formed a bond of 1.49 Å.", "At a charge of 0 the defect can capture an electron from the conduction-band bottom, which frees 2.90 eV. The atoms then move, by 2.9 amu^½ Å in mass-weighted distance, and give 1.70 eV to phonons, so the emission peaks at 1.21 eV. Of that relaxation, 0.45 eV is the correction for the cell's size, mostly for the ions' polarisation beyond it. The motion and its forces are only those within the cell. By the forces that set off that motion, the phonons' mean energy is 64 meV, and so the Huang–Rhys factor is 27. That makes the band 0.78 eV wide at half its height in the cold, and 0.84 eV at 300 K. The two states' parabolas cross 0.21 eV up, which is the classical barrier to capture without light. Any error in HSE06's gap passes into these energies. Stiff modes rule the phonons' mean energy, so the Huang–Rhys factor is a lower bound. The electron is taken from its band's edge, though by this method it first traps itself in this crystal, by 0.80 eV, which would lower the zero-phonon line by as much. In our tests in GaN, this method's emission peaks were 0.15 to 0.9 eV too low.", "By this method a hole also traps itself in the perfect crystal, by 0.93 eV, so no more than the rest of its depth binds it to the defect.", "O₂ is taken as no richer than at 1000 K and 1 bar, and all else is at 0 K. With the Fermi level less than 1.83 eV below the conduction-band bottom its energy is below zero, so it would form until it had pushed the Fermi level back.", "With two or more holes, this defect may have a lower structure than the search found, since two O atoms can then bond, and not every pair was tried. So the values that this is likeliest to change aren't given, and the others are for the structures that were found."]}, "run_times": {"this_property": ["Our DFT code, r²SCAN single point (28 atoms, 36 k-points): 34 s on 4 vCPUs (Intel Xeon).", "Our DFT code, r²SCAN single point (28 atoms, 120 k-points): 10 s on 16 vCPUs (AMD EPYC).", "Our DFT code, HSE06 single point with band energies (28 atoms, 20 k-points, bands at 1 k-point): 56 s on 16 vCPUs (AMD EPYC).", "Our DFT code, r²SCAN single point with band energies (28 atoms, 60 k-points, bands at 4 k-points): 17 s on 16 vCPUs (Intel Xeon).", "Our DFT code, r²SCAN DFPT Γ-point phonons, permittivity and Born charges with their ground state (28 atoms, 36 k-points, further k-points of its own for the field's response): 4.5 min on 16 vCPUs (Intel Xeon).", "pydefect, finite-size charge corrections, 22 runs: 2 to 6 s each on 4 vCPUs (AMD EPYC), summing to 71 s.", "Our DFT code, r²SCAN single point, 4 runs (84 atoms, 1 k-point): from 34 s to 53 s (charged cell) on 4 vCPUs (Intel Xeon), summing to 2.9 min.", "Our DFT code, r²SCAN single point with band energies (28 atoms, 60 k-points, bands at 13 k-points): 81 s on 4 vCPUs (Intel Xeon).", "Its runs, timed or not, include those on the perfect crystal, and any on an element, but not those behind its hull of competing phases."]}}